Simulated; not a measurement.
{"formula": "BaCaO2", "space_group": "Pnma", "property": "point defect", "of": {"defect": "La on Ba's site"}, "method": {"name": "HSE06 supercell at one k-point, with the atoms held where r²SCAN left them after a search in PBEsol, and corrected for its size", "program": "VASP 6.6.1, with our DFT code for the band gap and the permittivities, and pydefect 0.10.1 for the correction"}, "notes": ["Charges from +1 to −1 were calculated, in a supercell of 64 atoms whose images lie 9.7 Å apart. There, at one mean-value k-point, away from Γ, VASP relaxed ten defect structures with PBEsol, and then, with r²SCAN, the best at each charge that the defect held. A relaxation stops, often at its first step in the second functional, once it is predicted to gain under 4 meV more in the first or 8 meV in the second, and that gain is counted. One that runs out of steps may have up to 50 meV left. The size correction (after Kumagai and Oba) uses a static permittivity of 15.0 to 18.8 by axis.", "Only the nearest neighbours are listed, so longer bonds may be left out.", "The remaining notes are on the crystal's structure and ground state.", "The gap in r²SCAN is typically 20 to 30% too narrow, by our tests."], "caution": "Some of these results are doubtful; see the notes after them.", "structure": {"cell": {"a": 6.256, "b": 3.713, "c": 12.127}, "sites": [["Ba", "4c", 0.0896, 0.25, 0.1421], ["Ca", "4c", 0.413, 0.25, 0.8926], ["O", "4c", 0.1561, 0.25, 0.752], ["O", "4c", 0.2158, 0.25, 0.4817]], "relaxed_in": "r²SCAN", "starting_structure": "a calculated one from the Materials Project"}, "values": {"host_band_gap_eV": 4.27, "stable_charges": [1, 0], "further_charges_may_be_stable": true, "transition_levels": [{"charges": "+1/0", "above_valence_band_eV": 4.24, "below_conduction_band_eV": 0.03, "kind": "shallow donor"}]}, "ground_state": {"method": "r²SCAN", "program": "our DFT code", "energy_above_hull_meV_per_atom": 59, "magnetic_order": "none"}, "notes_on_the_results": {"notes": ["VASP then ran HSE06 on two of the defect's structures and on the perfect cell, with the atoms held. Those are the states that were stable in r²SCAN or might become so, with any other spin that lay lowest in PBEsol but that neither of the two could hold, and the hybrid hasn't tested any other charge. The valence-band top is the perfect cell's highest level, moved by r²SCAN's step from its k-point to the true top, and the gap of 4.3 eV is HSE06's by our DFT code.", "As the Fermi level rises through the gap, the defect's charge goes from +1 to 0. (+1/0) is shallow: no deeper state of its electron was found, and a hydrogen-like model with a calculated band mass of 0.69 free-electron masses binds it by roughly 0.032 eV. No negative state was found to be stable in the gap (but no starting structure put a second electron into the first one's distortion).", "Counting from the valence-band top, the study from r²SCAN's energies, in the same gap, has (+1/0) at 4.10 eV. That study's energy at a charge of 0 isn't plain r²SCAN's, whose self-interaction tends to spread a carrier. The trapped electron's energy is taken from its orbital, as calculated in the same structure without that carrier. Not all of that study's levels are settled.", "At a charge of +1, it has 7 O at 2.42 to 2.92 Å, where Ba had 7 O at 2.73 to 2.95 Å.", "Where La has a partly filled d or f shell, its levels are less sure, since its structures and spins come from semilocal functionals, and a hybrid too can misplace such a shell. At a charge of −1 the extra electrons spread widely from each of the search's usual starting structures that settled in PBEsol, whose conduction band lies too low. So four distorted starting structures were relaxed again at a k-point where that band lies 0.46 eV higher. None gave a settled structure with those electrons localised in the gap. A DX centre isn't ruled out.", "A shallow level's depth isn't the hybrid's own, since the model takes its mass and permittivity from the study in r²SCAN. HSE06 often makes so wide a gap too narrow, by a few tenths of an eV or, in the widest, by over 2 eV, so levels may lie further from one edge or both than is given, and one just inside the true gap may be missed."], "on_the_method": {"known_error": "Twenty donors' levels were 0.13 eV from measured ones on average, but the eight deeper than 0.1 eV were 0.3 off and the worst 1.2."}}, "run_times": {"this_property": ["Our DFT code, r²SCAN single point (16 atoms, 30 k-points): 11 s on 4 vCPUs (AMD EPYC).", "Our DFT code, HSE06 single point with band energies (16 atoms, 30 k-points, bands at 1 k-point): 40 s on 16 vCPUs (AMD EPYC).", "Our DFT code, r²SCAN single point with band energies (16 atoms, 64 k-points, bands at 4 k-points): 14 s on 4 vCPUs (AMD EPYC).", "Our DFT code, r²SCAN DFPT Γ-point phonons, permittivity and Born charges with their ground state (16 atoms, 30 k-points, further k-points of its own for the field's response): 34 s on 16 vCPUs (AMD EPYC).", "pydefect, finite-size charge corrections, 17 runs: 2 to 4 s each on 4 vCPUs, summing to 44 s.", "Its runs, timed or not, include those on the perfect crystal, and the semilocal search for the defect's structures."]}}